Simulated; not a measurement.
{"formula": "ScIr5P", "space_group": "P4/mmm", "property": "Mössbauer parameters", "of": {"nucleus": "193Ir"}, "method": {"name": "r²SCAN", "program": "dft", "known_error": "These runs use's own PAW data, which differ from the ground state's."}, "notes": ["Spin–orbit coupling is left out, which can move the gradients at and beside Ir. In our tests it moved some heavy elements' by next to nothing, and Bi's in Bi₂Se₃ by over half.", "Where the asymmetry is near 1, the signs and Vzz's axis say little.", "The line was fitted to shifts from −2.26 to +0.26 mm/s, so one outside that range may be further off."], "values": {"sites": {"Ir1": {"isomer_shift_mm_per_s": 0.3, "quadrupole_splitting_mm_per_s": -2.88, "Vzz_1e21_V_per_m2": -18.7, "asymmetry": 0, "Vzz_axis": "along c"}, "Ir2": {"isomer_shift_mm_per_s": 0.01, "quadrupole_splitting_mm_per_s": -0.52, "Vzz_1e21_V_per_m2": -3.01, "asymmetry": 0.89, "Vzz_axis": "along c"}}, "mean_isomer_shift_mm_per_s": 0.07}, "structure": {"cell": {"a": 3.935, "c": 6.684}, "sites": [["Sc", "1a", 0, 0, 0], ["Ir", "1c", 0.5, 0.5, 0], ["Ir", "4i", 0, 0.5, 0.2943], ["P", "1d", 0.5, 0.5, 0.5]], "relaxed_in": "r²SCAN", "starting_structure": "a calculated one from the Alexandria database"}, "ground_state": {"method": "r²SCAN", "program": "dft", "energy_above_hull_meV_per_atom": 82, "magnetic_order": "none"}, "notes_on_the_results": {"notes": ["The parameters are for atoms at rest. Velocities are for the γ ray of 73 keV. The splitting has the sign of eQVzz, for the ground level's tabulated quadrupole moment Q of +751 mb (Stone, IAEA, INDC(NDS)-0833, 2021). A site's number counts its element's sites in the structure's order.", "By Löwdin's projections in the DFT code, Ir1's d orbitals hold 7.94 electrons, and dxy + dx²−y² − (dxz + dyz)/2 − dz² is 0.00, with z along the axis of Vzz; Ir2's d orbitals hold 8.00 electrons, and dxy + dx²−y² − (dxz + dyz)/2 − dz² is +0.01, with z along the axis of Vzz. These counts move charge from anions to cations, so they compare only between sites with like neighbours, and to about 0.03 electron. A positive imbalance makes Vzz more positive, but uneven p orbitals, which aren't counted, often outweigh it.", "The isomer shift is against Ir metal, from the density at the nucleus by a straight line that is fitted to the measured shifts of 7 sites. So few sites make the known error itself unsure, and five of them are complex ions, which we calculated in salts of our own choice."]}, "run_times": {"this_property": ["r²SCAN single point with electric field gradients (7 atoms, 3,872 k-points): 46 s on 4 vCPUs (Intel Xeon).", "r²SCAN single point with electric field gradients on a coarser k-mesh as a check (7 atoms, 1,792 k-points): 43 s on 4 vCPUs (Intel Xeon).", "r²SCAN single point (7 atoms, 810 k-points): 17 s on 4 vCPUs (Intel Xeon).", "Together these used 7.1 vCPU-minutes."]}}